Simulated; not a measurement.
{"formula": "Bi12GeO20", "space_group": "I23", "property": "an insulator's gap by self-consistent GW, the same whatever the starting functional", "method": {"name": "QSGW, starting from the crystal as relaxed in r²SCAN", "program": "VASP 6.6.1; our DFT code", "as_run": ["QSGW, by VASP on top of our DFT code's G₀W₀, on the structure that r²SCAN relaxed in our DFT code, without spin–orbit coupling or phonons. Starting from HSE06, the levels and orbitals are iterated in both G and the screening."], "by_quantity": ["band gap, least direct gap: QSGW"], "in_general": "Quasiparticle self-consistent GW iterates the levels and orbitals until they reproduce themselves, so it doesn't depend on the starting functional. Its screening lacks the attraction between electrons and holes and is too weak, so its gaps were 0.55 eV wider than measured ones on average over 154 crystals (Großmann and colleagues, 2025). Spin–orbit coupling and phonons, which both narrow gaps, are left out. Our DFT code calculates the first step and VASP the further cycles. Our own scripts extrapolate the first step in plane waves and k-points, add the cycles' change, corrected for their coarse mesh, and interpolate onto denser bands."}, "notes": ["QSGW, by VASP on top of our DFT code's G₀W₀, on the structure that r²SCAN relaxed in our DFT code, without spin–orbit coupling or phonons. Starting from HSE06, the levels and orbitals are iterated in both G and the screening.", "Spin–orbit coupling on Bi can narrow the gap by tenths of an eV or more where its p or d states form a band edge, above all a degenerate one."], "structure": {"cell": {"a": 10.191}, "sites": [["Bi", "24f", 0.0165, 0.1762, 0.6813], ["Ge", "2a", 0, 0, 0], ["O", "8c", 0.1003, 0.1003, 0.1003], ["O", "8c", 0.3049, 0.3049, 0.3049], ["O", "24f", 0.0127, 0.3663, 0.2515]], "relaxed_in": "r²SCAN", "starting_structure": "a measured one from the Crystallography Open Database"}, "values": {"band_gap_by_QSGW_in_eV": 4.79, "least_direct_gap_by_QSGW_in_eV": 5.13}, "notes_on_the_results": {"notes": ["Band gap by QSGW: 4.79 eV, indirect, from Γ to H. The least direct gap is 5.13 eV, at a point near k = (0.6, 0, 0). Here k is in the reciprocal axes of the conventional cell.", "Between the two edge states HSE06 gives a gap of 3.62 eV, one step of GW from it gives 4.15 and QSGW gives 4.79."], "on_the_method": {"caveats": ["The numerical error is about ±0.18 eV, its largest part from interpolating between the mesh's k-points."], "uncertainty_of_the_calculation": {"band gap": "0.18 eV"}}}, "run_times": {"this_calculation": ["Our DFT code, G₀W₀@HSE06 quasiparticle energies with their ground state (33 atoms, 2×2×2 k-mesh, 1,359 bands, 100 eV screening cutoff): 18 min on 16 vCPUs (AMD EPYC).", "Our DFT code, G₀W₀@HSE06 quasiparticle energies with their ground state (33 atoms, 16 k-points, 1,359 bands, 100 eV screening cutoff): 15 min on 60 vCPUs (AMD EPYC).", "Our DFT code, G₀W₀@r²SCAN quasiparticle energies with their ground state (33 atoms, 1 k-point, 1,359 bands, 100 eV screening cutoff): 2.8 min on 4 vCPUs (AMD EPYC).", "Our DFT code, G₀W₀@r²SCAN quasiparticle energies with their ground state, 2 runs (33 atoms, 1 k-point): 2.9 min (1,498 bands, 105 eV screening cutoff) and 8.8 min (2,752 bands, 165 eV screening cutoff) on 16 vCPUs (AMD EPYC).", "Our DFT code, G₀W₀@r²SCAN quasiparticle energies with their ground state (33 atoms, 1 k-point, 5,243 bands, 260 eV screening cutoff): 9.6 min on 60 vCPUs (Intel Xeon).", "Our DFT code, r²SCAN single point with band energies (33 atoms, 3×3×3 k-mesh, bands at 1 k-point): 31 s on 4 vCPUs (AMD EPYC)."]}}